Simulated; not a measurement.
{"defect": "N in place of O", "place": "5.5 Å into the amorphous SiO₂ from interface 2, strained Si₀.₇₅Ge₀.₂₅(001) under SiO₂", "stack": "SiO₂ on strained Si₀.₇₅Ge₀.₂₅(001)", "series": ["N on the O site in a stack of SiO₂ on strained Si₀.₇₅Ge₀.₂₅(001), by its depth at interface 2, strained Si₀.₇₅Ge₀.₂₅(001) under SiO₂"], "model": "The clean cell has 208 atoms and is 10.9 × 10.9 Å in the plane. It repeats 18 Å of Si₀.₇₅Ge₀.₂₅ and 12 Å of amorphous SiO₂, with no vacuum. In the plane the Si₀.₇₅Ge₀.₂₅ has r²SCAN's lattice constant of Si (a = 5.444 Å). The alloy is ordered, but its atoms that bond to the film's anions are all Si, and so are those that bear H. Its band edges are those of a 16-atom cell of another order, which in r²SCAN lay within 0.06 eV (about 10% of the gap) of the mean of six random 64-atom ones. The film is one small, fully bonded network of about 2.2 g/cm³, which stands in for the glass. The channel's atoms with one, two and three bonds to O number 2, 5 and 2 at interface 1, and 2, 5 and 0 at interface 2. The cell has the bonds of a model of SiO₂ on Si(001). That is one of 48 networks that were annealed by switching bonds under a model of springs, with six H atoms on chosen sorts of site. The learned potential PET-MAD relaxed the lowest, and r²SCAN chose among eight for a low energy, a clean gap, a small field in the channel and a usual density. The cell was aged until 47 anneals and pushes with PET-MAD proposed nothing that r²SCAN put 0.01 eV lower. r²SCAN then relaxed its atoms and its period. A real interface has many local structures, and this is only one. The disorder of so small a cell leaves a built-in field of about 0.5 V/nm in the film, in HSE06, which shifts its levels with depth. The alloy's order has two planes of pure Si and two of half Ge in turn, which a trend with depth will follow. The three planes beside interface 2 have no Ge.", "method": "Plane-wave PAW DFT in our DFT code, with waves that fade out about a cutoff of 510 eV and end at 561, the one k-point (¼, ¼, ¼) and 0.01 eV of Gaussian smearing. The meta-GGA r²SCAN and the screened hybrid HSE06 each relaxed all the atoms, at a fixed lattice. The learned potential PET-MAD, which knows no charge, relaxed 46 starts near this site and proposed 10 forms. Rough neutral single points, and then the relaxed states' orbitals, suggested which charges could be stable with the Fermi level between about -1.6 and 2.5 eV on HSE06's scale below. No charge past ±4 was tried, nor past ±2 in a cell that differs from the clean one only by an O atom or an added H. r²SCAN relaxed the likeliest forms, and some that were built by rule, with the charge +1, 0 or −1. In each charge that it held, it also relaxed any new form among the lowest two that another learned potential found from those forms and 32 or more distortions. That search had two rounds, whose starts and forms are counted together, repeats included. The second had more and other distortions, and handed up to twice as many forms to r²SCAN. HSE06 relaxed the lowest of them and further starts, with the charge +1, 0 or −1. Each charge's lowest state was then solved again, in every functional, with a free spin and a search for lower electronic states. A charge counts only if it stays at the defect. Its periodic images are removed by this study's own solution of Komsa and Pasquarello's model, with a Gaussian charge and a fitted dipole between layers of calculated permittivity, lined up at the far atoms. As a check, HSE06 relaxed each state again in a cell of twice the area, without that search. A layer's band edges are calculated apart, in the same functional on a k-mesh, and lined up by the potential at its inner atoms. They are the bulk material's, and lack a thin layer's confinement, though a monolayer's are those of the lone sheet. A crystal's have r²SCAN's shift from spin–orbit coupling, which nothing else has, and a glass's lie in the tails of its bands. No energy has vibrations or temperature.", "known_errors": "Against 10 measured levels of dangling bonds at Si and SiC under SiO₂, HSE06 was 0.58 eV off on average (28% of the gap). That failed our check, as it did no better between like cases than predicting no change. On Si its +1/0 levels were on average 0.31 eV too low (28%), and its 0/−1 levels 0.13 eV too high (12%). On SiC those of a C adatom over a second-layer C, which may not be the measured centre, were 2.01 eV too high (62%). Against 46 measured levels of main-group defects in bulk crystals, placed in the middle of such stacks' channels, HSE06 gave a value for 43, and was 0.13 eV off on average (7% of the gap). That missed our marks, but beat predicting no change between like cases. Against 24 measured levels of transition metals placed likewise, HSE06 was 0.18 eV off on average (13% of the gap). That passed our check. Against 9 measured levels in insulators, which are less surely assigned, HSE06 gave a value for 7, and was 0.54 eV off on average (8% of the insulator's calculated gap), mostly too low. That missed our marks, but beat predicting no change between like cases. Against 36 measured valence offsets at insulators, HSE06 was 0.73 eV off on average (36% of their size), mostly too low. That missed our marks, but beat predicting no change between like cases. HSE06's isotropic hyperfine couplings were a median of 22% from 9 measured ones. That missed our marks, but beat predicting no change between like cases. A 4×4 k-mesh moved r²SCAN's formation energies of seven defects by up to 0.03 eV (about 1%) in a stack on Si that is 12 Å wide, and a Si vacancy's by 0.18 eV (about 5%) in one of 11 Å. The search for forms had one round unless the method says two, and it can miss a lower one, above all in a glass. After one round, a harder search put some charge over 0.1 eV lower in r²SCAN in 18 of 70 random defects, by 0.55 eV on average (19% of those formation energies) and up to 1.3. After two, a third round did so in 8 of 50 others, by 0.47 eV on average (23% of those formation energies) and up to 1.0. A state with fewer than two unpaired electrons had our DFT code's light search for lower electronic states, and its standard one lowered none of 180 such states. In 139 defects, VASP's r²SCAN levels on the same structures differed by 0.02 eV on average (0.8% of the first layer's HSE06 gap).", "notes": ["The defect may have further levels in its own layer's wider gap, since a charge whose orbital lies in the bands of Si₀.₇₅Ge₀.₂₅ can't be kept on it here.", "At a level outside the gap of Si₀.₇₅Ge₀.₂₅, one of the two charges would in time give its carrier to those bands. It stays at the defect here, since this thin cell's gap is wider or its own atoms hold it."], "conventions": "Edges, levels and orbitals count from each functional's own valence edge of Si₀.₇₅Ge₀.₂₅, where that layer comes nearest to the defect. A formation energy has the Fermi level there, and exchanges atoms with N₂ molecules and O₂ molecules. Atoms keep their numbers in the clean stack. The near atoms' places count from the defect's centre, with z across the layers. Each is at its periodic image nearest that, so a bond may cross the cell's edge. An IAO charge is an atom's charge in our DFT code's intrinsic atomic orbitals. A distortion includes any shift of whole layers against each other, which so small a cell can exaggerate.", "the_site_in_the_clean_stack_in_HSE06": {"atoms": [{"atom": "O182", "bonds_angstrom": ["Si 1.612", "Si 1.616"], "bond_angles_degrees": [148.3], "iao_charge": -0.92}]}, "band_edges_eV": {"HSE06": {"Si₀.₇₅Ge₀.₂₅": {"valence": 0.0, "conduction": 0.91}, "amorphous SiO₂": {"valence": -4.07, "conduction": 3.41}}, "HISS": {"Si₀.₇₅Ge₀.₂₅": {"valence": 0.0, "conduction": 1.17}, "amorphous SiO₂": {"valence": -4.58, "conduction": 3.96}}, "TASK": {"Si₀.₇₅Ge₀.₂₅": {"valence": 0.0, "conduction": 0.84}, "amorphous SiO₂": {"valence": -3.83, "conduction": 4.67}}, "r²SCAN": {"Si₀.₇₅Ge₀.₂₅": {"valence": 0.0, "conduction": 0.57}, "amorphous SiO₂": {"valence": -3.45, "conduction": 2.91}}, "G₀W₀ from HSE06, in the bulk crystal, on HSE06's scale, with no like correction to the defect's levels": {"known_error": "G₀W₀'s edges aren't shown to be better than the hybrids'. It has no vertex terms or vibrations, its gap of Si is 1.41 eV, or 26% over the 1.12 measured at room temperature, and a start from r²SCAN made seven crystals' gaps 6 to 15% narrower.", "Si₀.₇₅Ge₀.₂₅": {"valence": -0.55, "conduction": 0.63}}}, "lowest held charges as the Fermi level rises through the gap of Si₀.₇₅Ge₀.₂₅": {"HSE06": ["−1"], "HISS": ["−1"], "TASK": ["−1"], "r²SCAN": ["−1"]}, "charge_transition_levels": [{"charges": "0/−1", "eV": {"HSE06": -0.36, "HISS": -0.08, "TASK": -0.76}, "against Si₀.₇₅Ge₀.₂₅": {"under the valence edge": ["HSE06", "HISS", "TASK"]}, "in_HSE06": {"both_charges_can_be_the_lowest": true, "mass_weighted_distortion_angstrom_root_u": 2.1, "from the edges of Si₀.₇₅Ge₀.₂₅, eV": {"over_valence": -0.36, "under_conduction": 1.28}, "from the edges of amorphous SiO₂, eV": {"over_valence": 3.7, "under_conduction": 3.77}, "at the fixed atoms of charge 0": {"relaxation_energy_eV": 1.13}, "eV in a cell of twice the area": -0.37}}], "charge_states": [{"charge": "0", "formation_energy_eV": {"HSE06": 5.37, "HISS": 5.48}, "in_HSE06": {"net_spin_moment_mu_B": 1, "atoms": [{"atom": "N209", "bonds_angstrom": {"Si132": 1.703, "Si141": 1.704}, "bond_angles_degrees": [146.8], "iao_charge": -0.79}], "new_bonds_angstrom": {"Si132–N209": 1.7, "Si141–N209": 1.7}, "largest_move_of_a_host_atom_angstrom": {"within 5 Å": 0.12, "beyond": 0.11}, "hirshfeld_spins": {"N209": 0.78}, "hyperfine_couplings_MHz": [{"atom": "N209", "isotope": "N-14", "isotropic": 24.5, "principal_values": [-16.2, -15.3, 105.1]}, {"atom": "Si132", "isotope": "Si-29", "isotropic": 39.3, "principal_values": [35.9, 40.4, 41.4]}, {"atom": "Si141", "isotope": "Si-29", "isotropic": 38.3, "principal_values": [36.3, 38.7, 40.0]}, {"atom": "O158", "isotope": "O-17", "isotropic": -16.5, "principal_values": [-25.3, -12.2, -11.9]}], "localised_orbitals": [{"eV": -2.95, "spin": "down", "filling": 1.0, "share_on_the_near_atoms": 0.94, "largest_shares": {"N209": 0.68}}, {"eV": -0.01, "spin": "down", "filling": 0.0, "share_on_the_near_atoms": 0.98, "largest_shares": {"N209": 0.76}}], "included_correction_for_periodic_images_eV": 0.0, "near_atoms_angstrom": {"N209": [0.0, 0.0, 0.0], "Si132": [-0.97, 1.06, -0.91], "Si141": [1.01, -1.37, 0.0], "O158": [-2.0, 0.1, -1.74], "O180": [-1.83, 1.95, 0.13], "O150": [2.25, -1.07, 0.99], "O163": [0.11, -2.66, 0.42], "O149": [1.68, -1.65, -1.44], "O193": [-0.15, 2.08, -1.87], "O165": [2.21, 1.1, 2.48], "Si136": [3.03, -0.27, 2.14], "O181": [-1.82, 1.64, 2.92], "O194": [1.64, 3.29, 1.0], "O202": [-1.77, -1.06, 3.27], "Si122": [1.45, -2.25, -2.91], "O169": [-0.12, -2.45, -3.15], "Si116": [1.84, 2.68, 2.48]}}, "change of HSE06's formation energy in a cell of twice the area, eV": 0.0}, {"charge": "−1", "formation_energy_eV": {"HSE06": 5.0, "HISS": 5.4, "r²SCAN": 4.66}, "in_HSE06": {"net_spin_moment_mu_B": 0, "atoms": [{"atom": "N209", "bonds_angstrom": {"Si132": 1.607, "Si141": 1.61}, "bond_angles_degrees": [144.5], "iao_charge": -1.24}], "new_bonds_angstrom": {"Si132–N209": 1.61, "Si141–N209": 1.61}, "largest_move_of_a_host_atom_angstrom": {"within 5 Å": 0.18, "beyond": 0.15}, "localised_orbitals": [{"eV": -0.75, "spin": "both", "filling": 1.0, "share_on_the_near_atoms": 0.98, "largest_shares": {"N209": 0.73}}, {"eV": -0.56, "spin": "both", "filling": 1.0, "share_on_the_near_atoms": 0.98, "largest_shares": {"N209": 0.74}}], "included_correction_for_periodic_images_eV": 0.17, "near_atoms_angstrom": {"N209": [0.1, 0.08, 0.03], "Si132": [-0.89, 1.01, -0.83], "Si141": [0.96, -1.28, 0.03], "O158": [-2.02, 0.17, -1.72], "O180": [-1.79, 1.99, 0.14], "O163": [0.13, -2.68, 0.43], "O149": [1.69, -1.67, -1.39], "O150": [2.26, -1.2, 1.06], "O193": [-0.2, 2.09, -1.9], "O165": [2.25, 1.07, 2.49], "Si136": [3.04, -0.31, 2.13], "O181": [-1.83, 1.62, 2.92], "O194": [1.67, 3.29, 0.99], "O202": [-1.79, -1.08, 3.28], "Si122": [1.46, -2.23, -2.86], "O169": [-0.1, -2.43, -3.15], "Si116": [1.85, 2.64, 2.46]}}, "change of HSE06's formation energy in a cell of twice the area, eV": -0.01}], "to_add_to_HSE06's_formation_energies_eV": {"with O from amorphous SiO₂ that is in equilibrium with the element Si": -4.29}, "charges_tried_and_not_held": {"HSE06": {"+1": "a hole lay in the stack's own filled states, wholly or in part"}, "r²SCAN": {"+1": "a hole lay in the stack's own filled states, wholly or in part", "0": "a hole lay in the stack's own filled states, wholly or in part"}}, "agreement_of_the_functionals": {"formation_energies_of_one_sign": "2 of 2"}, "run_times": ["r²SCAN relaxation in our DFT code (208 atoms): 37 s on 16 vCPUs (AMD EPYC).", "search of the defect's forms with the learned potential PET-MAD, 2 runs (208 atoms): 167 to 205 s each on 16 vCPUs (Intel Xeon).", "r²SCAN single point with a search for lower states in our DFT code (208 atoms): 97 s on 16 vCPUs (AMD EPYC).", "r²SCAN rough single points on the proposed forms in our DFT code, 2 runs (208 atoms): 31 to 151 s each on 16 vCPUs (AMD EPYC 9755).", "r²SCAN relaxation in our DFT code, 7 runs (208 atoms): 13 to 30 s each on one H100.", "relaxations with a learned potential, and not DFT, 2 runs (208 atoms): 4 to 9 s each on one shared H100.", "r²SCAN single point with a search for lower states in our DFT code (208 atoms): 11 s on one H100.", "HSE06 relaxation in our DFT code (208 atoms): 221 s on 16 vCPUs (AMD EPYC).", "HSE06 single point with a search for lower states in our DFT code, 4 runs (208 atoms): 30 to 84 s each on one H100.", "HSE06 relaxation in our DFT code, 5 runs (208 to 416 atoms): 15 to 87 s each on one H100.", "HISS single point with a search for lower states in our DFT code, 2 runs (208 atoms): 45 to 68 s each on one H100.", "HISS single point with a search for lower states in our DFT code (208 atoms): 58 s on one H200.", "TASK single point with a search for lower states in our DFT code, 2 runs (208 atoms): 11 to 31 s each on one H100.", "TASK single point with a search for lower states in our DFT code (208 atoms): 91 s on 16 vCPUs (AMD EPYC).", "HSE06 relaxation in our DFT code (416 atoms): 40 s on one H200."]}